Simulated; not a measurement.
{"material": "amorphous In₅₂Zn₄₈ oxide", "family": "amorphous oxide semiconductors", "design": {"base": "Zn", "second": "In", "second_percent": 52, "third": null, "third_percent": 0, "fourth": null, "fourth_percent": 0}, "nominal_atomic_percent": {"In": 23.01, "O": 55.75, "Zn": 21.24}, "method": "One cell of this glass, which learned potentials quenched from the melt and DFT then relaxed. One cell's values scatter about the glass's. Springs kept the hot anions from pairing. So fast a quench leaves more disorder than a real glass has, and the composition may really crystallise or unmix. VASP then calculated the cells in r²SCAN+rVV10 at one k-point, without spin. A cell counts as relaxed if no force is over 0.15 eV/Å. A learned potential proposes how the ions follow a strain or a field, and directions in which it slides are pinned. That can leave one cell's modulus a fifth too high. The moduli are Voigt's averages, an upper bound. Neighbours are counted within 1.32 times the cation's usual distance to its three nearest anions, and their means are over the cations. The mean bond length averages each kind of bond's median. The formation energy is from the elements' crystals and molecules, whose runs had their own cutoff and k-meshes, with no correction. The electrons' responses are plain r²SCAN's. ε∞ is from our DFT code, by perturbation theory on a 3×3×3 mesh, with the cells as VASP had relaxed them. The ions' part of κ is VASP's, with Born charges from a finite field at one k-point. The spectrum is VASP's, of independent electrons on a 3×3×3 mesh, with the empty bands raised by HSE06's shift. Tauc's line is fitted where α is 30,000 to 200,000 per cm, and no gap is given where it ends well below the cells' lowest transitions. The index is at 633 nm, from our DFT code's ε∞, with that spectrum's dispersion.", "check_against_measurements": {"summary": "Against measurements on dense films and bulk glasses of oxides and oxynitrides, this method's mean error, and its root-mean-square error in a change, were: density 1% low and 5% (45 cases); Young's modulus 18% low and 21% (29 cases); index 1% high and 3% (34 cases); dielectric constant κ 3% low and 37% (76 cases); Tauc gap 13% low and 23% (31 cases, and 1 with no value). Over amorphous materials of all sorts, they were 1% high and 2% for 50 bond lengths, and 1% high and 13% for 53 coordination numbers. No formation energy or thermal conductivity was compared. Those cases had ε∞ from VASP's finite field at one k-point, so the index and κ with our DFT code's ε∞ haven't been compared with measurements.", "properties": {"density": {"bar": "met", "least_change_taken_as_resolved": "12%"}, "Young's modulus": {"bar": "missed, with an error in a change of 21% (23% among films), against a bar of 11% and 64% for predicting no change", "least_change_taken_as_resolved": "26%"}, "refractive index": {"bar": "missed, with an error in a change of 4.1% among films, against a bar of 3.5% and 19% for predicting no change", "least_change_taken_as_resolved": "7%"}, "dielectric constant κ": {"bar": "missed, with an error in a change of 37% (45% among films), against a bar of 15% and 90% for predicting no change", "least_change_taken_as_resolved": "57%"}, "mean bond length": {"bar": "missed, with an error in a change of 2.7% among films, against a bar of 2% and 22% for predicting no change", "least_change_taken_as_resolved": "4%"}, "mean coordination number": {"bar": "missed, with an error in a change of 13% (15% among films), against a bar of 10% and 69% for predicting no change", "least_change_taken_as_resolved": "17%"}}}, "atoms_in_the_cell": {"In": 24, "O": 58, "Zn": 22}, "density_g_per_cm3": 6.455, "youngs_modulus_gpa": 105.159, "mean_coordination": 5.022, "mean_bond_length_angstrom": 2.095, "formation_energy_ev_per_atom": -1.666, "static_dielectric_constant": 15.062, "refractive_index": 2.238, "bulk_modulus_gpa": 106.613, "shear_modulus_gpa": 39.367, "electronic_dielectric_constant": 4.599, "hse06_gap_between_levels_at_gamma_ev": 2.013, "failures": [], "structure_from_the_learned_potential": {"cubic_cell_side_angstrom": 11.001, "positions_angstrom": {"In": [[3.367, 9.82, 9.76], [10.001, 7.643, 6.173], [5.098, 4.928, 6.954], [8.767, 3.2, 1.014], [3.57, 4.145, 3.39], [8.728, 1.994, 4.526], [6.012, 10.034, 4.02], [6.7, 9.139, 0.842], [0.763, 8.302, 0.838], [3.415, 9.786, 2.102], [4.573, 6.954, 1.152], [0.082, 0.231, 10.704], [6.669, 4.459, 3.73], [3.042, 1.964, 0.127], [2.86, 5.692, 9.671], [0.954, 8.228, 8.523], [10.962, 10.101, 3.694], [1.909, 6.025, 5.967], [8.716, 6.633, 1.329], [10.124, 5.56, 9.287], [6.644, 6.083, 9.568], [5.577, 2.479, 9.132], [0.319, 0.102, 7.307], [1.123, 4.921, 1.087]], "O": [[4.07, 0.805, 9.597], [8.547, 8.973, 7.33], [9.507, 3.942, 7.914], [8.798, 4.983, 10.967], [10.026, 0.7, 8.93], [1.831, 1.581, 7.276], [4.689, 9.02, 0.276], [10.598, 7.77, 10.065], [2.905, 7.783, 9.066], [3.201, 5.388, 7.598], [8.431, 6.649, 8.721], [4.73, 8.242, 2.808], [10.592, 3.842, 2.059], [1.257, 10.26, 9.122], [0.27, 6.404, 7.533], [3.508, 3.411, 9.551], [2.078, 2.504, 3.612], [5.658, 6.964, 7.782], [7.615, 2.781, 2.723], [6.357, 8.267, 5.008], [4.653, 2.529, 7.063], [1.067, 1.763, 0.638], [9.371, 9.119, 4.681], [1.598, 3.943, 6.191], [8.286, 6.405, 5.881], [6.809, 10.841, 2.198], [0.06, 6.361, 4.793], [7.347, 3.435, 5.524], [7.228, 1.451, 8.454], [0.514, 9.064, 6.691], [10.864, 6.611, 1.799], [6.103, 2.718, 0.222], [2.994, 3.844, 1.305], [2.42, 6.696, 0.744], [6.539, 4.349, 8.322], [5.119, 5.344, 4.964], [5.034, 2.613, 3.826], [10.483, 9.96, 1.322], [3.684, 9.962, 7.401], [1.224, 0.076, 5.106], [7.055, 0.513, 5.127], [9.004, 1.269, 0.404], [4.773, 5.682, 10.462], [9.577, 1.001, 6.287], [8.159, 8.444, 2.25], [10.287, 3.36, 4.81], [1.538, 8.863, 3.004], [9.984, 0.914, 3.169], [3.96, 10.513, 4.186], [4.063, 0.864, 1.676], [0.946, 4.872, 10.012], [5.222, 5.168, 2.292], [3.14, 7.786, 5.763], [7.959, 9.715, 10.355], [2.63, 5.883, 3.878], [6.8, 7.042, 0.415], [8.309, 5.707, 3.195], [2.117, 9.882, 0.488]], "Zn": [[0.471, 2.123, 2.487], [8.837, 8.5, 9.233], [8.001, 7.613, 4.035], [8.967, 2.053, 7.872], [8.022, 4.757, 6.887], [7.111, 7.734, 6.799], [1.178, 7.021, 3.35], [5.884, 2.049, 5.638], [4.106, 8.042, 7.458], [10.752, 4.069, 6.525], [8.45, 10.405, 6.073], [1.324, 2.113, 5.353], [4.528, 7.19, 4.46], [8.136, 0.494, 9.799], [2.619, 9.726, 5.61], [5.995, 1.65, 1.918], [10.066, 4.955, 3.738], [3.552, 1.281, 3.566], [3.618, 0.842, 7.595], [8.81, 10.878, 1.826], [4.928, 4.134, 0.653], [2.576, 3.341, 7.813]]}}, "structure_relaxed_by_dft": {"cubic_cell_side_angstrom": 10.963, "positions_angstrom": {"In": [[3.36, 9.787, 9.718], [9.98, 7.617, 6.137], [5.084, 4.896, 6.949], [8.657, 3.184, 0.972], [3.55, 4.124, 3.378], [8.698, 1.986, 4.508], [5.991, 9.989, 4.014], [6.658, 9.113, 0.859], [0.779, 8.277, 0.824], [3.41, 9.76, 2.097], [4.558, 6.921, 1.16], [0.053, 0.232, 10.658], [6.646, 4.449, 3.731], [3.016, 1.95, 0.126], [2.861, 5.665, 9.645], [0.964, 8.185, 8.476], [10.924, 10.064, 3.668], [1.933, 6.008, 5.93], [8.69, 6.631, 1.328], [10.087, 5.532, 9.257], [6.659, 6.024, 9.568], [5.561, 2.46, 9.107], [0.312, 0.096, 7.267], [1.112, 4.886, 1.085]], "O": [[4.069, 0.807, 9.57], [8.561, 8.945, 7.313], [9.489, 3.931, 7.887], [8.715, 4.978, 10.899], [9.972, 0.682, 8.88], [1.805, 1.579, 7.259], [4.661, 8.978, 0.272], [10.571, 7.726, 10.029], [2.904, 7.753, 9.04], [3.196, 5.38, 7.578], [8.408, 6.63, 8.67], [4.748, 8.229, 2.802], [10.515, 3.83, 2.019], [1.237, 10.21, 9.083], [0.267, 6.358, 7.492], [3.509, 3.403, 9.523], [2.054, 2.51, 3.587], [5.657, 6.921, 7.787], [7.592, 2.775, 2.732], [6.332, 8.24, 5.029], [4.624, 2.532, 7.037], [1.043, 1.766, 0.619], [9.346, 9.087, 4.668], [1.612, 3.941, 6.148], [8.264, 6.381, 5.85], [6.768, 10.813, 2.202], [0.058, 6.316, 4.774], [7.329, 3.419, 5.515], [7.186, 1.427, 8.39], [0.563, 9.021, 6.63], [10.819, 6.59, 1.785], [6.154, 2.722, 0.23], [2.986, 3.828, 1.295], [2.412, 6.668, 0.741], [6.53, 4.311, 8.31], [5.096, 5.317, 4.96], [5.012, 2.595, 3.819], [10.447, 9.915, 1.317], [3.69, 9.925, 7.387], [1.22, 0.096, 5.06], [7.028, 0.508, 5.112], [8.966, 1.253, 0.39], [4.771, 5.657, 10.431], [9.552, 1.003, 6.251], [8.129, 8.442, 2.262], [10.275, 3.336, 4.796], [1.55, 8.837, 2.984], [9.939, 0.906, 3.152], [3.941, 10.465, 4.182], [4.035, 0.873, 1.683], [0.942, 4.845, 9.976], [5.209, 5.15, 2.29], [3.146, 7.76, 5.748], [7.906, 9.673, 10.32], [2.631, 5.874, 3.843], [6.785, 7.024, 0.427], [8.272, 5.688, 3.174], [2.114, 9.876, 0.483]], "Zn": [[0.443, 2.114, 2.467], [8.823, 8.475, 9.214], [7.971, 7.579, 4.038], [8.935, 2.058, 7.834], [7.997, 4.74, 6.864], [7.106, 7.706, 6.811], [1.165, 7.001, 3.331], [5.863, 2.03, 5.635], [4.123, 8.006, 7.44], [10.72, 4.163, 6.479], [8.41, 10.376, 6.066], [1.238, 2.136, 5.317], [4.535, 7.167, 4.448], [8.088, 0.483, 9.749], [2.593, 9.685, 5.592], [5.952, 1.66, 1.958], [10.03, 4.925, 3.697], [3.502, 1.266, 3.59], [3.592, 0.844, 7.56], [8.763, 10.829, 1.827], [4.919, 4.105, 0.651], [2.555, 3.331, 7.779]]}}, "run_times": ["melt and quench on the learned potential PET-MAD-S 1.6, 6 runs (97 to 104 atoms): 8,099 to 9,887 s each on 4 vCPUs (AMD EPYC).", "r²SCAN response to a field in our DFT code, 4 runs (97 to 104 atoms): 29 to 34 s each on one H100."]}